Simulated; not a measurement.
{"formula": "Cu2InGaO4", "space_group": "P-3m1", "property": "point defect", "of": {"defect": "N on O's site", "site": ["O", "2d", "1/3", "2/3", 0.4177]}, "method": {"name": "DD-RSH-CAM supercell at one k-point, with the atoms held where r²SCAN left them after a search in PBEsol, and corrected for its size", "program": "VASP 6.6.1, with our DFT code for the band gap and the permittivities, and pydefect 0.10.1 for the correction", "known_error": "Four deep acceptors' levels were 0.4 to 1.2 eV deeper than measured."}, "notes": ["Charges from +1 to −1 were calculated, in a supercell of 96 atoms whose images lie 10.9 Å apart. There, at one mean-value k-point, away from Γ, VASP relaxed nine defect structures with PBEsol, and then, with r²SCAN, the best at each charge that the defect held. A relaxation stops, often at its first step in the second functional, once it is predicted to gain under 4 meV more in the first or 8 meV in the second, and that gain is counted. One that runs out of steps may have up to 50 meV left. The size correction (after Kumagai and Oba) uses a static permittivity of 6.7 to 11.0 by axis. Of two sites it is on the one that is lowest at a charge of −1, by 0.18 eV in PBEsol. Its other charges were started only there, and on another site its levels may differ.", "The remaining notes are on the crystal's structure and ground state.", "r²SCAN binds monovalent Cu in oxides too weakly against divalent Cu and the metal, by about 0.1 eV for each Cu atom in our test against measurement. So it makes Cu₂O unstable against CuO and Cu, though the real one is stable.", "r²SCAN puts Cu's and Ag's filled d levels too high, so such a compound's gap is typically 0.8 to 1.5 eV too narrow, and can close."], "caution": "Some of these results are doubtful; see the notes after them.", "structure": {"cell": {"a": 3.132, "c": 11.548}, "sites": [["Cu", "2d", "1/3", "2/3", 0.2584], ["In", "1a", 0, 0, 0], ["Ga", "1b", 0, 0, 0.5], ["O", "2d", "1/3", "2/3", 0.0992], ["O", "2d", "1/3", "2/3", 0.4177]], "relaxed_in": "r²SCAN", "starting_structure": "a calculated one from the Open Quantum Materials Database"}, "values": {"stable_charges": null, "transition_levels": null}, "ground_state": {"method": "r²SCAN", "program": "our DFT code", "energy_above_hull_meV_per_atom": 66, "magnetic_order": "none"}, "notes_on_the_results": {"notes": ["VASP then ran DD-RSH-CAM on three of the defect's structures and on the perfect cell, with the atoms held. Those are the states that were stable in r²SCAN or might become so, and the hybrid hasn't tested any other charge. The valence-band top is the perfect cell's highest level, moved by r²SCAN's step from its k-point to the true top, and the gap of 2.6 eV is DD-RSH-CAM's by our DFT code. DD-RSH-CAM's share of exact exchange falls from 100% at short range to 19% at long range, which is the inverse of the crystal's electronic permittivity, and is half way between at 0.3 Å. In our tests DD-RSH-CAM gives Cu₂O its measured gap, but makes those of CuCl, CuBr and CuI 0.5 to 0.8 eV too wide.", "Its levels in DD-RSH-CAM aren't settled, since not every run finished soundly.", "Counting from the valence-band top, the study from r²SCAN's energies, in HSE06's gap of 1.9 eV, has (0/−1) at 0.62 eV. That puts (0/−1) 1.24 eV below HSE06's conduction-band bottom. That study's energy at a charge of 0 isn't plain r²SCAN's, whose self-interaction tends to spread a carrier. The trapped hole's energy is taken from its orbital, as calculated in the same structure without that carrier.", "These further numbers aren't settled. DD-RSH-CAM has only a state at a charge of −1, and so no level."]}, "run_times": {"this_property": ["Our DFT code, r²SCAN DFPT permittivity and Born charges with their ground state (8 atoms, 225 k-points, further k-points of its own for the field's response): 24 s on 16 vCPUs (Intel Xeon).", "Our DFT code, RPA@r²SCAN dielectric matrix at one q-point with its ground state (8 atoms, 9 k-points, 881 empty bands, 150 eV screening cutoff): 15 s on 4 vCPUs (Intel Xeon).", "Our DFT code, DD-RSH-CAM single point (8 atoms, 225 k-points): 45 s on 16 vCPUs (AMD EPYC).", "Our DFT code, DD-RSH-CAM's screened stand-in single point with band energies (8 atoms, 225 k-points, bands at 3 k-points): 70 s on 16 vCPUs (AMD EPYC).", "Our DFT code, r²SCAN single point (8 atoms, 144 k-points): 7 s on 4 vCPUs (Intel Xeon Platinum 8488C).", "Our DFT code, HSE06 single point with band energies (8 atoms, 225 k-points, bands at 3 k-points): 48 s on 16 vCPUs (AMD EPYC).", "Our DFT code, r²SCAN single point with band energies (8 atoms, 225 k-points, bands at 4 k-points): 7 s on 4 vCPUs (AMD EPYC).", "Our DFT code, r²SCAN DFPT Γ-point phonons, permittivity and Born charges with their ground state (8 atoms, 225 k-points, further k-points of its own for the field's response): 33 s on 16 vCPUs (AMD EPYC).", "pydefect, finite-size charge corrections, 13 runs: 2 to 5 s each on 4 vCPUs, summing to 33 s.", "Its runs, timed or not, include those on the perfect crystal, and the semilocal search for the defect's structures."]}}